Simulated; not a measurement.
{"formula": "C22H14Br2F4N6O2Zn", "space_group": "C2", "property": "refractive index and optical absorption", "method": {"name": "r²SCAN+rVV10 by independent particles, moved to HSE06's gap, without excitons, local fields, phonons or spin–orbit coupling", "program": "dft", "known_error": "In our tests on three crystals of molecules or rare-gas atoms the refractive index was 6 to 9% too high, partly because their relaxed cells are denser than the measured ones."}, "notes": ["Local fields, which are strong in a molecule or a molecular ion, would lower the index most along its bonds, and can halve the birefringence, though they hardly changed a carbonate's.", "The onsets rest on HSE06's gap, which is too narrow in such crystals, and leave out excitons, which lower a real edge and so take back much of that error, or reverse it. In our two tests, that gap lay 0.3 and 0.4 eV above the measured edge of absorption.", "Coordinates of k are in the reciprocal axes of the conventional cell.", "The remaining notes are on the crystal's structure and ground state.", "In a crystal of molecules, the gap in r²SCAN+rVV10 was typically 35 to 45% narrower than by G₀W₀ in our tests."], "structure": {"cell": {"a": 13.254, "b": 5.301, "c": 16.362, "beta": 98.96}, "sites": [["Zn", "2a", 0, -0.0304, 0], ["C", "4c", 0.0836, 0.4853, 0.8238], ["C", "4c", 0.0904, 0.4874, 0.1999], ["C", "4c", 0.0934, 0.3012, 0.1407], ["C", "4c", 0.0823, 0.2936, 0.8818], ["C", "4c", 0.1092, 0.6379, 0.5995], ["C", "4c", 0.1549, 0.8329, 0.5626], ["C", "4c", 0.163, 0.4486, 0.6455], ["C", "4c", 0.1869, 0.6035, 0.2443], ["C", "4c", 0.1843, 0.1541, 0.3812], ["C", "4c", 0.2304, 0.9586, 0.3429], ["C", "4c", 0.2389, 0.3386, 0.4279], ["O", "4c", 0.2281, 0.0357, 0.7667], ["N", "4c", 0.0059, 0.2058, 0.1003], ["N", "4c", -0.002, 0.5808, 0.7834], ["N", "4c", 0.1653, 0.7919, 0.2956], ["H", "4c", 0.0891, 0.8156, 0.2957], ["H", "4c", 0.1086, 0.9751, 0.5271], ["H", "4c", 0.124, 0.2989, 0.6727], ["H", "4c", 0.155, 0.5645, 0.8114], ["H", "4c", 0.1645, 0.2316, 0.1244], ["H", "4c", 0.1521, 0.2124, 0.9143], ["H", "4c", 0.1986, 0.4854, 0.4556], ["Br", "4c", 0.156, 0.7592, 0.0164], ["F", "4c", 0.0063, 0.6312, 0.5899], ["F", "4c", 0.0809, 0.1579, 0.3705]], "relaxed_in": "r²SCAN+rVV10", "starting_structure": "a measured one from the Crystallography Open Database"}, "values": {"refractive_index_at_long_wavelengths": 1.82, "electronic_permittivity": 3.3, "refractive_index_at_589_nm": 1.89, "refractive_index_at_589_nm_by_polarisation": {"at 11° from c": 1.76, "along b": 1.87, "at 20° from a": 2.02}, "birefringence_at_long_wavelengths": 0.234, "birefringence_at_589_nm": 0.261, "abbe_number": 14, "onset_of_direct_absorption_at_1_per_μm_eV": 3.35, "onset_above_band_gap_eV": 0.03, "onset_of_direct_absorption_at_10_per_μm_eV": 3.51, "direct_absorption_at_589_nm_per_μm": 0, "efficiency_of_an_ideal_solar_cell_0.5_μm_thick_by_direct_absorption_percent": 1.9}, "ground_state": {"method": "r²SCAN+rVV10", "program": "dft", "energy_above_hull_meV_per_atom": 294, "magnetic_order": "none"}, "notes_on_the_results": {"notes": ["Every transition is moved up by 0.83 eV, which makes the least direct gap 3.35 eV, as in HSE06. The band gap in HSE06 is 3.32 eV, and without phonons nothing is absorbed between the two.", "The transition across r²SCAN+rVV10's least direct gap, at a point near k = (0.31, 0.37, −0.22), is weak: its Kane energy 2|p|²/m is 0.06 eV, as a mean over polarisations. The first transition at that point whose mean Kane energy is 1 eV or more lies 1.82 eV higher.", "Some polarisation reaches 1 per μm at 3.35 eV, and at 3.45 eV all of them do, a spread of 0.10 eV. The first polarisation lies along b and the last at 25° from a, 90° apart.", "Up to 10 eV, the mean ε₂, smoothed by 0.1 eV, has 7 peaks, of which the lowest in energy and the most prominent are 1.4 at 3.6 eV, 3.6 at 4.2 eV, 3.6 at 5.3 eV and 3.0 at 6.0 eV.", "The remaining notes are on the crystal's structure and ground state.", "Its volume ends 9% smaller than in the measured structure from which it began. The calculation leaves out thermal and zero-point expansion."]}, "run_times": {"this_property": ["HSE06 single point with band energies (51 atoms, 25 k-points, bands at 7 k-points): 56 s on 32 vCPUs (Intel Xeon).", "r²SCAN+rVV10 single point with independent-particle optics (51 atoms, 36 k-points, 231 bands, k·p interpolation between the k-points): 55 s on 16 vCPUs (Intel Xeon).", "r²SCAN+rVV10 single point with independent-particle optics (51 atoms, 36 k-points, 1 k-point for the optics, 74 empty bands): 50 s on 16 vCPUs (Intel Xeon).", "Together these used 58 vCPU-minutes."]}}